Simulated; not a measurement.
{"series": "XPS lines: one dangling bond's passivants (at H122, a dangling bond on Si, backed by three Si (a model of the Pb1 centre)) in a stack of Si₄O₅N₂ on Si(001), by the passivant", "what_changes": "the passivant. The atom with the hole differs too, as each member says", "about": "These values are gathered from the members' own records, and the series may have further members that aren't given here. A pair of members is compared in the methods that have both. The methods disagree on it if two put it in opposite orders, each by more than any stated margin, and it's otherwise too close to tell if one is within that margin. Signs are counted likewise. A percentage is null where the mean size is within the margin. Agreement between methods doesn't show that they're right.", "quantities": [{"quantity": "the change that the defect makes in an atom's O 1s binding energy, in eV, with the defect in charge 0", "methods_and_checks": ["XPS binding energies by ΔSCF in VASP 6.6.1, with plane waves to 420 eV and PAW potentials, in the screened hybrid HSE06, the meta-GGA r²SCAN and the GGA PBEsol, each self-consistent. A binding energy is the total energy with one core electron taken from one atom, less the ground state's, with the atoms held. The valence electrons relax about the hole. The hole is spherical and has no spin, and the other core electrons are frozen, so there are no multiplets, spin–orbit splittings, satellites or widths. The structures were relaxed beforehand in our DFT code's HSE06. The runs have the one k-point (¼, ¼, ¼). The electron leaves the cell, and the hole's periodic images are removed by this study's own solution of Komsa and Pasquarello's model, with the layers' calculated optical permittivities. That leaves a lone hole at its nearest interface, with the thick layer on each side going on for ever, and with any layer of under 8.5 Å between them as it is. No layer has free carriers. The defect has the lowest form that a search found near its site, from starts that were built by rule or proposed by learned potentials. It's named as it was built, and its bonds show what it became. Only a few of the added and near atoms have a hole. Most near ones were picked for a bond to an added atom or for the largest change of their potential in our DFT code, so they aren't typical. Each charge has the spin that a search for lower electronic states found in our DFT code, and keeps it with the hole. Of the charges that stayed at the defect, those given are up to three that HSE06 has lowest as the Fermi level crosses the gap of Si, with the one at its top, and the neutral one of a bare O vacancy. None under −4 was tried, and those over +4 only for some impurities and added protons. The defect's own images are removed by that model too, with static permittivities, and its cell is lined up with the clean stack at the far atoms. Each binding energy is calculated as a difference from the same line in a gas, and put on an absolute scale by the measured O 1s at 539.9 eV in H₂O (as given in Huang, J. Chem. Theory Comput., 20, 7990, 2024). A shift uses no measured value. The valence edge of Si is its bulk's, at the layer's middle in the clean stack, in each functional's own bands, and a crystal's includes spin–orbit coupling. Its distance from this cell's last filled level is our DFT code's, with r²SCAN's for PBEsol. A measurement from the Fermi level is higher by that level's height over the edge. Against measurements, this study's HSE06 values (r²SCAN's at metals) were off on average by 0.32 eV (28.4%) in 55 shifts of atoms at interfaces or defects (with the right sign in 50 of the 51 of 0.3 eV or more), 0.33 eV (12.1%) in 16 shifts between layers (with the right sign in 16 of the 16 of 0.3 eV or more) and 0.42 eV (42% of a typical shift of 1 eV) in 38 lines counted from another element's or from a metal's Fermi level. Our marks are 25% with nine right signs in ten for each of the first two groups, and 0.5 eV for the third. By those, the first misses. Without GeO₂'s values, whose miss led us to change Ge's PAW file, the first group was 0.29 eV (26.6%) off, and the first misses. 49 more measured values have no calculated one. A measured peak's assignment to a bonding is itself often inferred, and some were measured on another shell, as Ga's and Ge's 3d. Of the shifts in the first two groups, O's 12 were 0.50 eV (32.1%) off. As a test of the frozen core, HSE06's shifts between gas molecules were set against all-electron ΔSCF in PySCF: O 1s was, on average over 15 shifts, 0.02 eV (1%) off. Each value is one atom's, in one small model, and atoms of one bonding differ by a few tenths of an eV in a glass. The core is frozen but for the hole."], "members": [{"member": "a dangling bond on Si, backed by three Si (a model of the Pb1 centre), with F (built at H122), 0.4 Å into the Si from interface 2: O208, 3.2 Å from the defect's centre, with bonds to two Si", "HSE06": -0.1, "r²SCAN": -0.08, "PBEsol": -0.08}, {"member": "a dangling bond on Si, backed by three Si (a model of the Pb1 centre), with OH (built at H122), 0.1 Å into the amorphous Si₄O₅N₂ from interface 2: O208, 2.7 Å from the defect's centre, with bonds to two Si", "HSE06": 0.36, "r²SCAN": 0.37, "PBEsol": 0.38}, {"member": "a dangling bond on Si, backed by three Si (a model of the Pb1 centre), with P in place of the Si (built at H122 and Si2), 0.9 Å into the Si from interface 2: O121, 3.2 Å from the defect's centre, with bonds to two Si", "HSE06": 0.09, "r²SCAN": 0.09, "PBEsol": 0.08}, {"member": "a dangling bond on Si, backed by three Si (a model of the Pb1 centre), with SH (built at H122), 0.4 Å into the Si from interface 2: O232, 3.5 Å from the defect's centre, with bonds to two Si", "HSE06": 0.11, "r²SCAN": 0.11, "PBEsol": 0.1}], "agreement": {"margin": 0.1, "all methods": {"on_each_member's_sign": {"agree": 1, "disagree": 0, "too_close_to_tell": 3}, "on_each_pair's_order": {"agree": 5, "disagree": 0, "too_close_to_tell": 1}}, "r²SCAN against HSE06": {"on_each_member's_sign": {"agree": 2, "disagree": 0, "too_close_to_tell": 2}, "on_each_pair's_order": {"agree": 5, "disagree": 0, "too_close_to_tell": 1}, "mean_difference": 0.0075, "mean_absolute_difference_as_percent_of_the_mean_size": 4.5, "mean_absolute_difference_in_changes_between_members_as_percent_of_their_mean_size": 5.0}, "PBEsol against HSE06": {"on_each_member's_sign": {"agree": 1, "disagree": 0, "too_close_to_tell": 3}, "on_each_pair's_order": {"agree": 5, "disagree": 0, "too_close_to_tell": 1}, "mean_difference": 0.005, "mean_absolute_difference_as_percent_of_the_mean_size": 9.1, "mean_absolute_difference_in_changes_between_members_as_percent_of_their_mean_size": 8.6}}}, {"quantity": "the change that the defect makes in an atom's Si 2p binding energy, in eV, with the defect in charge 0", "methods_and_checks": ["XPS binding energies by ΔSCF in VASP 6.6.1, with plane waves to 420 eV and PAW potentials, in the screened hybrid HSE06, the meta-GGA r²SCAN and the GGA PBEsol, each self-consistent. A binding energy is the total energy with one core electron taken from one atom, less the ground state's, with the atoms held. The valence electrons relax about the hole. The hole is spherical and has no spin, and the other core electrons are frozen, so there are no multiplets, spin–orbit splittings, satellites or widths. The structures were relaxed beforehand in our DFT code's HSE06. The runs have the one k-point (¼, ¼, ¼). The electron leaves the cell, and the hole's periodic images are removed by this study's own solution of Komsa and Pasquarello's model, with the layers' calculated optical permittivities. That leaves a lone hole at its nearest interface, with the thick layer on each side going on for ever, and with any layer of under 8.5 Å between them as it is. No layer has free carriers. The defect has the lowest form that a search found near its site, from starts that were built by rule or proposed by learned potentials. It's named as it was built, and its bonds show what it became. Only a few of the added and near atoms have a hole. Most near ones were picked for a bond to an added atom or for the largest change of their potential in our DFT code, so they aren't typical. Each charge has the spin that a search for lower electronic states found in our DFT code, and keeps it with the hole. Of the charges that stayed at the defect, those given are up to three that HSE06 has lowest as the Fermi level crosses the gap of Si, with the one at its top, and the neutral one of a bare O vacancy. None under −4 was tried, and those over +4 only for some impurities and added protons. The defect's own images are removed by that model too, with static permittivities, and its cell is lined up with the clean stack at the far atoms. Each binding energy is calculated as a difference from the same line in a gas, and put on an absolute scale by the measured Si 2p at 107.3 eV in SiH₄ (as given in Ozaki, arXiv:1607.05544, 2016). A shift uses no measured value. The valence edge of Si is its bulk's, at the layer's middle in the clean stack, in each functional's own bands, and a crystal's includes spin–orbit coupling. Its distance from this cell's last filled level is our DFT code's, with r²SCAN's for PBEsol. A measurement from the Fermi level is higher by that level's height over the edge. Against measurements, this study's HSE06 values (r²SCAN's at metals) were off on average by 0.32 eV (28.4%) in 55 shifts of atoms at interfaces or defects (with the right sign in 50 of the 51 of 0.3 eV or more), 0.33 eV (12.1%) in 16 shifts between layers (with the right sign in 16 of the 16 of 0.3 eV or more) and 0.42 eV (42% of a typical shift of 1 eV) in 38 lines counted from another element's or from a metal's Fermi level. Our marks are 25% with nine right signs in ten for each of the first two groups, and 0.5 eV for the third. By those, the first misses. Without GeO₂'s values, whose miss led us to change Ge's PAW file, the first group was 0.29 eV (26.6%) off, and the first misses. 49 more measured values have no calculated one. A measured peak's assignment to a bonding is itself often inferred, and some were measured on another shell, as Ga's and Ge's 3d. Of the shifts in the first two groups, Si's 36 were 0.20 eV (10.8%) off. As a test of the frozen core, HSE06's shifts between gas molecules were set against all-electron ΔSCF in PySCF: Si 2p was, on average over 5 shifts, 0.26 eV (12%) too large. Each value is one atom's, in one small model, and atoms of one bonding differ by a few tenths of an eV in a glass. The core is frozen but for the hole."], "members": [{"member": "a dangling bond on Si, backed by three Si (a model of the Pb1 centre), with F (built at H122), 0.4 Å into the Si from interface 2: Si2, bonded to the added F, with bonds to three Si and one F", "HSE06": 1.06, "r²SCAN": 1.04, "PBEsol": 0.96}, {"member": "a dangling bond on Si, backed by three Si (a model of the Pb1 centre), with OH (built at H122), 0.1 Å into the amorphous Si₄O₅N₂ from interface 2: Si2, bonded to the added O, with bonds to three Si and one O", "HSE06": 0.57, "r²SCAN": 0.56, "PBEsol": 0.52}, {"member": "a dangling bond on Si, backed by three Si (a model of the Pb1 centre), with P in place of the Si (built at H122 and Si2), 0.9 Å into the Si from interface 2: Si10, bonded to the added P, with bonds to three Si and one P", "HSE06": 0.42, "r²SCAN": 0.42, "PBEsol": 0.37}, {"member": "a dangling bond on Si, backed by three Si (a model of the Pb1 centre), with SH (built at H122), 0.4 Å into the Si from interface 2: Si2, bonded to the added S, with bonds to three Si and one S", "HSE06": 0.31, "r²SCAN": 0.29, "PBEsol": 0.29}], "agreement": {"margin": 0.1, "all methods": {"on_each_member's_sign": {"agree": 4, "disagree": 0}, "on_each_pair's_order": {"agree": 5, "disagree": 0, "too_close_to_tell": 1}}, "r²SCAN against HSE06": {"on_each_member's_sign": {"agree": 4, "disagree": 0}, "on_each_pair's_order": {"agree": 6, "disagree": 0}, "mean_difference": -0.0125, "mean_absolute_difference_as_percent_of_the_mean_size": 2.1, "mean_absolute_difference_in_changes_between_members_as_percent_of_their_mean_size": 2.9}, "PBEsol against HSE06": {"on_each_member's_sign": {"agree": 4, "disagree": 0}, "on_each_pair's_order": {"agree": 5, "disagree": 0, "too_close_to_tell": 1}, "mean_difference": -0.055, "mean_absolute_difference_as_percent_of_the_mean_size": 9.3, "mean_absolute_difference_in_changes_between_members_as_percent_of_their_mean_size": 10.0}}}]}